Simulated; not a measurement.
{"formula": "Ac3Cu2CoO9", "space_group": "P-3m1", "property": "altermagnetism and spin splitting", "method": {"name": "r²SCAN+U (U = 2.3 eV on Co)", "program": "dft", "known_error": "Its classing of a given order agreed with a second analysis for all 137 antiferromagnets in our tests, so it is as sure as the calculated order and structure."}, "notes": ["The values leave out spin–orbit coupling.", "The remaining notes are on the crystal's structure and ground state.", "r²SCAN binds monovalent Cu in oxides too weakly against divalent Cu and the metal, by about 0.1 eV for each Cu atom in our test against measurement. So it makes Cu₂O unstable against CuO and Cu, though the real one is stable.", "r²SCAN+U can choose the wrong magnetic order, or give one to a crystal that really has none."], "caution": "The crystal's structure or ground state is in some doubt; see the notes after the results.", "values": {"is_altermagnet": false, "largest_spin_moment_within_a_sphere_μB": 1.72}, "structure": {"cell": {"a": 5.535, "c": 6.788}, "sites": [["Cu", "2d", "1/3", "2/3", 0.3336], ["Co", "1a", 0, 0, 0], ["Ac", "1b", 0, 0, 0.5], ["Ac", "2d", "1/3", "2/3", 0.833], ["O", "3f", 0.5, 0, 0.5], ["O", "6i", 0.1642, 0.8358, 0.1649]], "relaxed_in": "r²SCAN+U (U = 2.3 eV on Co)", "starting_structure": "a calculated one from the Alexandria database"}, "ground_state": {"method": "r²SCAN+U", "program": "dft", "energy_above_hull_meV_per_atom": 19, "magnetic_order": "antiferromagnetic"}, "notes_on_the_results": {"notes": ["In the calculated order, spins are opposed in 2/3 of the Cu–Cu pairs at 3.91 Å and in 1/3 of the Co–Cu pairs at 3.92 Å. The real crystal's pattern can be another.", "It isn't an altermagnet, since a translation takes one spin's atoms to the other's, which makes the two spins' bands the same at every k-point. None of the orders that were searched is one.", "The remaining notes are on the crystal's structure and ground state.", "In its magnetic order, a distortion strains the crystal by up to 0.7% and shifts atoms by up to 0.02 Å, which is averaged out in the structure that is given.", "The crystal comes out as a metal with its U, which suits insulators: a U favours moments, and an order of charges or orbitals that would open a gap can be missed."]}}